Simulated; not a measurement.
{"material": "amorphous Sc₀.₉Sn₀.₁O₁.₅₅ on monolayer WS₂", "family": "amorphous insulators on monolayer channels", "design": {"channel": "WS2", "host": "Sc", "guest": "Sn", "share": 0.1, "nitrogen": 0}, "what": "one periodic stack of amorphous Sc₀.₉Sn₀.₁O₁.₅₅ and monolayer WS₂, with two interfaces", "formula": "Sc42Sn5W12H8O77S24", "method": "A stack is periodic, with one perfect trigonal prismatic sheet of 12 formula units between the two faces of a film of the insulator. The film was melted and quenched alone by the learned potential PET-MAD, with every mass set to 25 u, and four hydrogens on each face, which extra anions balance (two H₂O in an oxide). Restraints kept it within 21 Å, the anions apart, and each hydrogen on an anion near its face. That potential, with D3's dispersion, laid the sheet on the film and set the stack's height. Then r²SCAN+rVV10 relaxed its atoms for up to about eight steps at Γ, and r²SCAN at one other k-point lined up the sheet and the film's middle by the potentials at their atoms. The insulator's edges are medians over 6 cells of the glass alone, which PET-MAD quenched and r²SCAN relaxed. They are from PBE0 with 1/ε∞ of exact exchange, in one snapshot of PET-MAD's zero-point and 300 K vibrations. The sheet is cut from the 2H crystal, as r²SCAN+rVV10 relaxes that. Its edges are the free sheet's in HSE06, each moved as spin–orbit coupling moves r²SCAN's. The code is our DFT code, but for the crystal, the spin–orbit shifts and the glass's ε∞, which are VASP's.", "check_against_measurements": {"summary": "This method failed its check, against 20 barriers for holes by photoemission on MoS₂ and WS₂ of one or more layers. A change of insulator was 1.31 eV off (root mean square), where 0.5 was allowed and predicting no change gives 1.28. The values were 1.0 eV off, and the worst, one each of TiO₂ and ZnO, 2.5 eV. Three changes of channel on silica were 0.95 eV off, against 0.57. Six conduction edges by internal photoemission were from 0.4 eV too low to 1.4 eV too high. These figures are from before hydrogen was tethered to the anions in the melt. The channel's gap, which the barrier for electrons subtracts, is unchecked, as are the density, the permittivity and the bonds.", "properties": {}}, "caveats": ["The barriers rest on the dipoles of the film's faces, which the potential and the assumed amount of hydrogen set, and the standard errors leave that out. The potential feels no long-range field, and nothing keeps a film unpolarised. So a stack's barriers are for the film's middle, between faces whose own can differ by 2 eV. An insulator that is grown on a sheet may meet it quite differently, and its screening of the sheet's gap isn't included.", "A stack has a gap if r²SCAN gives it over 0.3 eV at its one k-point. The others are averaged in, and the mean is unsound if they are the majority.", "By our own rule, a cell is partly crystallised if its cations' strongest Bragg peak is over half a perfect crystal's. Glassy ones have 0.15 to 0.4 of it, and some lie between.", "The hybrid's gaps of these glasses can miss those of real films by about 2 eV either way. Silica's is 9.9 eV against a measured 8.9 (Afanas'ev and Stesmans, 2000).", "The quick quench leaves defects in some films, such as molecules of water, or silicon with under four anions."], "this_stack": {"electron_barrier_ev": 1.669, "hole_barrier_ev": 1.662, "r2scan_gap_at_one_k_point_ev": 2.419}, "mean_of_all_stacks": {"electron_barrier_ev": 2.176, "hole_barrier_ev": 1.15, "percent_with_a_gap": 75.0}, "partly_crystallised": false, "strongest_bragg_peak_of_the_cations": 0.294, "closest_pair_across_without_hydrogen": {"atoms": "S–O", "angstrom": 2.86}, "hydrogens_on_no_anion": 0, "oxygens_with_two_or_more_hydrogens": 0, "quench_ps": 15.0, "structure_from_learned_potential": {"lattice_angstrom": [[10.97, 0.0, 0.0], [-5.485, 9.5, 0.0], [0.0, 0.0, 24.22]], "sites_fractional": [["W", 0.1597, 0.6557, 0.0537], ["S", 0.8251, 0.3219, 0.9897], ["S", 0.8274, 0.3223, 0.1189], ["W", 0.3263, 0.9894, 0.0543], ["S", 0.9925, 0.6545, 0.9894], ["S", 0.9946, 0.6568, 0.1185], ["W", 0.1593, 0.1553, 0.0538], ["S", 0.8256, 0.8216, 0.99], ["S", 0.8283, 0.8238, 0.1181], ["W", 0.3265, 0.4898, 0.0544], ["S", 0.9929, 0.1554, 0.9889], ["S", 0.9928, 0.1558, 0.1181], ["W", 0.4932, 0.8224, 0.0547], ["S", 0.1606, 0.4894, 0.9892], ["S", 0.1582, 0.4881, 0.1174], ["W", 0.4922, 0.3211, 0.0564], ["S", 0.1607, 0.9895, 0.9891], ["S", 0.1592, 0.9889, 0.1184], ["W", 0.6596, 0.6558, 0.0552], ["S", 0.3289, 0.3242, 0.9908], ["S", 0.3246, 0.3228, 0.1192], ["W", 0.8267, 0.9893, 0.054], ["S", 0.4943, 0.656, 0.9905], ["S", 0.4921, 0.656, 0.1191], ["W", 0.6601, 0.1558, 0.0548], ["S", 0.3277, 0.823, 0.9896], ["S", 0.326, 0.8224, 0.1182], ["W", 0.8272, 0.4887, 0.0547], ["S", 0.4938, 0.1575, 0.9913], ["S", 0.4929, 0.1541, 0.12], ["W", 0.9938, 0.8223, 0.0536], ["S", 0.657, 0.4857, 0.992], ["S", 0.6606, 0.4903, 0.1198], ["W", 0.9925, 0.3219, 0.0534], ["S", 0.6593, 0.9893, 0.9901], ["S", 0.6603, 0.9885, 0.1189], ["O", 0.9995, 0.8588, 0.6986], ["O", 0.1289, 0.6173, 0.8112], ["O", 0.7355, 0.7136, 0.7528], ["O", 0.8955, 0.03, 0.4223], ["O", 0.0729, 0.8994, 0.3575], ["O", 0.8215, 0.7768, 0.4722], ["O", 0.1905, 0.7908, 0.5532], ["Sc", 0.1854, 0.3015, 0.7003], ["Sc", 0.6335, 0.1663, 0.8016], ["O", 0.7959, 0.9686, 0.7997], ["Sc", 0.3381, 0.6778, 0.6787], ["O", 0.8081, 0.0561, 0.3036], ["O", 0.5735, 0.1213, 0.6695], ["O", 0.5371, 0.7017, 0.4436], ["Sc", 0.0514, 0.2258, 0.4488], ["O", 0.0152, 0.1044, 0.7258], ["Sc", 0.9303, 0.9001, 0.7741], ["Sc", 0.5525, 0.3006, 0.6824], ["O", 0.3091, 0.7408, 0.4666], ["O", 0.6847, 0.6162, 0.8831], ["O", 0.4164, 0.0666, 0.4268], ["Sc", 0.9688, 0.17, 0.7968], ["O", 0.048, 0.9395, 0.58], ["O", 0.1562, 0.1073, 0.464], ["Sc", 0.4874, 0.5286, 0.7276], ["O", 0.619, 0.9733, 0.4201], ["O", 0.8874, 0.5205, 0.5159], ["O", 0.9478, 0.6573, 0.6188], ["Sn", 0.6769, 0.858, 0.2969], ["Sc", 0.7097, 0.3871, 0.5625], ["Sc", 0.1431, 0.8447, 0.6282], ["Sc", 0.1888, 0.1409, 0.5526], ["O", 0.6762, 0.5549, 0.5552], ["Sc", 0.2866, 0.9202, 0.4835], ["Sc", 0.128, 0.4798, 0.36], ["Sc", 0.7866, 0.129, 0.3769], ["O", 0.1905, 0.5933, 0.6177], ["O", 0.3093, 0.9542, 0.2721], ["O", 0.3666, 0.2985, 0.7139], ["Sc", 0.4694, 0.0744, 0.5913], ["Sn", 0.2289, 0.5033, 0.8184], ["Sc", 0.9955, 0.512, 0.6539], ["Sc", 0.7128, 0.8861, 0.4648], ["O", 0.7059, 0.7463, 0.3523], ["O", 0.5141, 0.2957, 0.6018], ["O", 0.2259, 0.7771, 0.7011], ["Sc", 0.6044, 0.8311, 0.7657], ["Sc", 0.8177, 0.6662, 0.6787], ["O", 0.3092, 0.0265, 0.6464], ["Sc", 0.4956, 0.4843, 0.5957], ["O", 0.2956, 0.6625, 0.2188], ["O", 0.3436, 0.1039, 0.5279], ["Sn", 0.9423, 0.4371, 0.7805], ["O", 0.5055, 0.8639, 0.3139], ["O", 0.4459, 0.8529, 0.6242], ["O", 0.0806, 0.6066, 0.3111], ["Sc", 0.2943, 0.0176, 0.3505], ["Sc", 0.4772, 0.4545, 0.8771], ["O", 0.7923, 0.7911, 0.6207], ["O", 0.1358, 0.2014, 0.6265], ["O", 0.2298, 0.4009, 0.4189], ["O", 0.6104, 0.5115, 0.672], ["O", 0.7721, 0.3842, 0.6551], ["O", 0.0758, 0.069, 0.8304], ["O", 0.0761, 0.4359, 0.7184], ["Sc", 0.9665, 1.0, 0.6477], ["O", 0.6774, 0.7768, 0.2241], ["Sc", 0.3534, 0.7429, 0.5547], ["O", 0.8188, 0.224, 0.7547], ["Sc", 0.6076, 0.1188, 0.4727], ["O", 0.7098, 0.2517, 0.3845], ["Sc", 0.8659, 0.7215, 0.5519], ["O", 0.3898, 0.6341, 0.7666], ["Sc", 0.6379, 0.8455, 0.6119], ["O", 0.0174, 0.3518, 0.8376], ["O", 0.7634, 0.3997, 0.8171], ["Sn", 0.3755, 0.4066, 0.353], ["O", 0.2013, 0.5185, 0.5191], ["Sc", 0.3922, 0.9886, 0.7176], ["O", 0.8482, 0.2276, 0.4679], ["O", 0.2424, 0.9781, 0.7735], ["Sc", 0.8093, 0.4073, 0.4357], ["O", 0.3232, 0.6171, 0.3469], ["O", 0.5358, 0.4725, 0.8004], ["Sn", 0.0429, 0.7018, 0.3746], ["Sc", 0.8523, 0.1645, 0.5527], ["O", 0.831, 0.5807, 0.3914], ["Sc", 0.1084, 0.7676, 0.7692], ["O", 0.268, 0.8258, 0.3694], ["Sc", 0.0903, 0.6154, 0.4967], ["O", 0.5579, 0.7502, 0.6893], ["O", 0.3887, 0.2383, 0.8701], ["O", 0.0081, 0.2658, 0.3541], ["O", 0.9255, 0.584, 0.7318], ["Sc", 0.7595, 0.5852, 0.8096], ["Sc", 0.3757, 0.5262, 0.481], ["Sc", 0.4052, 0.2356, 0.4549], ["O", 0.0519, 0.2209, 0.5305], ["O", 0.3388, 0.3702, 0.5383], ["O", 0.4683, 0.9567, 0.5232], ["Sc", 0.166, 0.3999, 0.5861], ["O", 0.3347, 0.4829, 0.6574], ["O", 0.3437, 0.5193, 0.8825], ["O", 0.4923, 0.4466, 0.4286], ["O", 0.9529, 0.7601, 0.8184], ["Sc", 0.6816, 0.6267, 0.4145], ["O", 0.078, 0.7874, 0.4553], ["O", 0.2122, 0.3239, 0.7859], ["O", 0.3244, 0.2045, 0.3714], ["O", 0.4956, 0.191, 0.7601], ["Sc", 0.4313, 0.7897, 0.3981], ["Sc", 0.31, 0.1847, 0.7887], ["Sc", 0.7795, 0.203, 0.6695], ["O", 0.619, 0.3124, 0.4811], ["O", 0.4851, 0.6596, 0.5624], ["O", 0.7307, 0.9552, 0.5381], ["O", 0.5625, 0.1169, 0.8779], ["Sc", 0.0047, 0.9279, 0.4309], ["O", 0.8046, 0.0458, 0.6375], ["O", 0.032, 0.5234, 0.4198], ["O", 0.959, 0.331, 0.6113], ["Sc", 0.2993, 0.7521, 0.2887], ["O", 0.5302, 0.9599, 0.7684], ["O", 0.6813, 0.1868, 0.5612], ["H", 0.2104, 0.5862, 0.204], ["H", 0.3262, 0.9983, 0.2365], ["H", 0.9838, 0.1958, 0.3248], ["H", 0.6529, 0.6802, 0.2289], ["H", 0.4451, 0.1932, 0.8783], ["H", 0.7455, 0.682, 0.9105], ["H", 0.0743, 0.0332, 0.8668], ["H", 0.5028, 0.0195, 0.8872]]}, "structure_after_r2scan": {"lattice_angstrom": [[10.97, 0.0, 0.0], [-5.485, 9.5, 0.0], [0.0, 0.0, 24.22]], "sites_fractional": [["W", 0.117, 0.647, 0.053], ["S", 0.7818, 0.3124, 0.9884], ["S", 0.7847, 0.314, 0.1185], ["W", 0.2832, 0.9801, 0.0538], ["S", 0.9494, 0.6455, 0.988], ["S", 0.9508, 0.6468, 0.118], ["W", 0.1162, 0.1464, 0.0535], ["S", 0.7833, 0.8138, 0.9893], ["S", 0.7869, 0.8149, 0.1177], ["W", 0.2842, 0.4811, 0.0539], ["S", 0.95, 0.1464, 0.9882], ["S", 0.95, 0.1474, 0.1182], ["W", 0.4504, 0.8139, 0.0546], ["S", 0.1181, 0.4803, 0.9882], ["S", 0.1152, 0.4791, 0.1173], ["W", 0.4481, 0.3117, 0.0559], ["S", 0.1177, 0.9808, 0.9882], ["S", 0.1161, 0.9796, 0.1183], ["W", 0.6167, 0.6475, 0.0546], ["S", 0.2844, 0.314, 0.9899], ["S", 0.2807, 0.3129, 0.1193], ["W", 0.7839, 0.9808, 0.0537], ["S", 0.4516, 0.649, 0.9901], ["S", 0.4502, 0.6469, 0.1193], ["W", 0.6168, 0.147, 0.0544], ["S", 0.2849, 0.8144, 0.9887], ["S", 0.2823, 0.8139, 0.1184], ["W", 0.7837, 0.4794, 0.0536], ["S", 0.4501, 0.1477, 0.9905], ["S", 0.4491, 0.1446, 0.1199], ["W", 0.9512, 0.8133, 0.0529], ["S", 0.6118, 0.4762, 0.9909], ["S", 0.6179, 0.4808, 0.1194], ["W", 0.9496, 0.3132, 0.0527], ["S", 0.6163, 0.9806, 0.9896], ["S", 0.6179, 0.9802, 0.1192], ["O", 0.0143, 0.8626, 0.6978], ["O", 0.1469, 0.6213, 0.8121], ["O", 0.7495, 0.7168, 0.7526], ["O", 0.8949, 0.0248, 0.4216], ["O", 0.0872, 0.9036, 0.3582], ["O", 0.8291, 0.776, 0.4713], ["O", 0.2037, 0.797, 0.5528], ["Sc", 0.2027, 0.3079, 0.7019], ["Sc", 0.6488, 0.1742, 0.8037], ["O", 0.8116, 0.9731, 0.7985], ["Sc", 0.3496, 0.6789, 0.6813], ["O", 0.7942, 0.0362, 0.3019], ["O", 0.5879, 0.1269, 0.6698], ["O", 0.5451, 0.6955, 0.4373], ["Sc", 0.0495, 0.2221, 0.4517], ["O", 0.032, 0.1094, 0.726], ["Sc", 0.9469, 0.9054, 0.7743], ["Sc", 0.5646, 0.3053, 0.6839], ["O", 0.325, 0.7421, 0.4669], ["O", 0.7026, 0.6176, 0.8836], ["O", 0.4147, 0.0898, 0.4269], ["Sc", 0.9851, 0.1745, 0.798], ["O", 0.058, 0.9437, 0.5804], ["O", 0.1596, 0.1097, 0.4627], ["Sc", 0.5074, 0.5371, 0.7291], ["O", 0.6223, 0.971, 0.4215], ["O", 0.9041, 0.5147, 0.5149], ["O", 0.958, 0.6599, 0.6178], ["Sn", 0.6744, 0.8363, 0.2937], ["Sc", 0.7362, 0.3984, 0.5678], ["Sc", 0.157, 0.848, 0.6305], ["Sc", 0.1916, 0.1422, 0.5532], ["O", 0.6938, 0.5599, 0.5562], ["Sc", 0.2995, 0.9316, 0.4844], ["Sc", 0.1279, 0.4739, 0.3536], ["Sc", 0.7909, 0.1189, 0.3748], ["O", 0.201, 0.6024, 0.6195], ["O", 0.3334, 0.9746, 0.2725], ["O", 0.3836, 0.3073, 0.7145], ["Sc", 0.4848, 0.0817, 0.5926], ["Sn", 0.2446, 0.5058, 0.8202], ["Sc", 0.0086, 0.5194, 0.6574], ["Sc", 0.7173, 0.8804, 0.4671], ["O", 0.7169, 0.7286, 0.346], ["O", 0.5303, 0.3016, 0.6016], ["O", 0.2403, 0.7819, 0.7018], ["Sc", 0.6197, 0.8377, 0.767], ["Sc", 0.8308, 0.67, 0.68], ["O", 0.3235, 0.0298, 0.6473], ["Sc", 0.5113, 0.4862, 0.5955], ["O", 0.2698, 0.6573, 0.2222], ["O", 0.3499, 0.1057, 0.5321], ["Sn", 0.9603, 0.4426, 0.7823], ["O", 0.4946, 0.8211, 0.3162], ["O", 0.4614, 0.8595, 0.6243], ["O", 0.0993, 0.6161, 0.3123], ["Sc", 0.3043, 0.0326, 0.3514], ["Sc", 0.4965, 0.4566, 0.8769], ["O", 0.8045, 0.7972, 0.622], ["O", 0.149, 0.2083, 0.6266], ["O", 0.2286, 0.4008, 0.4235], ["O", 0.6237, 0.5168, 0.6709], ["O", 0.7844, 0.3903, 0.657], ["O", 0.0901, 0.0712, 0.8305], ["O", 0.0933, 0.4416, 0.7187], ["Sc", 0.9807, 0.006, 0.6499], ["O", 0.6477, 0.7436, 0.2225], ["Sc", 0.3662, 0.752, 0.5568], ["O", 0.8344, 0.2293, 0.7563], ["Sc", 0.627, 0.1281, 0.4727], ["O", 0.7196, 0.2466, 0.3889], ["Sc", 0.879, 0.7352, 0.5546], ["O", 0.4027, 0.6354, 0.7667], ["Sc", 0.6519, 0.8529, 0.6145], ["O", 0.0336, 0.356, 0.8387], ["O", 0.7801, 0.4048, 0.8176], ["Sn", 0.3528, 0.394, 0.3637], ["O", 0.2135, 0.5231, 0.5226], ["Sc", 0.4078, 0.9935, 0.7191], ["O", 0.8589, 0.2262, 0.4692], ["O", 0.256, 0.9822, 0.7736], ["Sc", 0.8295, 0.4115, 0.437], ["O", 0.325, 0.5367, 0.3284], ["O", 0.5541, 0.4756, 0.7999], ["Sn", 0.062, 0.7087, 0.3769], ["Sc", 0.863, 0.1667, 0.5563], ["O", 0.8502, 0.584, 0.3925], ["Sc", 0.1254, 0.7722, 0.7713], ["O", 0.2858, 0.8308, 0.3672], ["Sc", 0.106, 0.6211, 0.4981], ["O", 0.5702, 0.7547, 0.6901], ["O", 0.4041, 0.2412, 0.87], ["O", 0.0084, 0.2614, 0.3508], ["O", 0.9417, 0.5889, 0.7324], ["Sc", 0.7773, 0.5899, 0.8102], ["Sc", 0.3853, 0.5401, 0.4858], ["Sc", 0.437, 0.2609, 0.4733], ["O", 0.0642, 0.229, 0.5323], ["O", 0.3672, 0.3714, 0.5303], ["O", 0.4801, 0.9662, 0.5215], ["Sc", 0.1717, 0.4066, 0.5911], ["O", 0.3462, 0.4874, 0.6548], ["O", 0.364, 0.5226, 0.882], ["O", 0.5011, 0.4368, 0.419], ["O", 0.9691, 0.7656, 0.8186], ["Sc", 0.6939, 0.6239, 0.4119], ["O", 0.0933, 0.7932, 0.4557], ["O", 0.2255, 0.3261, 0.7869], ["O", 0.3145, 0.2158, 0.3366], ["O", 0.5101, 0.1956, 0.7608], ["Sc", 0.446, 0.7973, 0.3996], ["Sc", 0.324, 0.1884, 0.7898], ["Sc", 0.793, 0.2083, 0.6728], ["O", 0.6384, 0.3225, 0.484], ["O", 0.497, 0.663, 0.5579], ["O", 0.7423, 0.958, 0.539], ["O", 0.57, 0.1191, 0.8785], ["Sc", 0.0112, 0.9287, 0.4306], ["O", 0.818, 0.0519, 0.6382], ["O", 0.0518, 0.5286, 0.4186], ["O", 0.9681, 0.3372, 0.6133], ["Sc", 0.307, 0.7737, 0.2818], ["O", 0.5481, 0.9676, 0.7688], ["O", 0.6957, 0.1931, 0.5613], ["H", 0.2244, 0.5738, 0.199], ["H", 0.3419, 0.0258, 0.2391], ["H", 0.9893, 0.1967, 0.32], ["H", 0.6711, 0.6697, 0.2253], ["H", 0.4564, 0.1914, 0.8787], ["H", 0.7615, 0.6876, 0.9102], ["H", 0.0881, 0.0326, 0.8664], ["H", 0.5164, 0.0218, 0.8895]]}, "definitions": "The barrier for holes is the channel's valence edge less the insulator's, and that for electrons is the insulator's conduction edge less the channel's. By our own rule, the glass's valence edge passes over one filled level for every 20 anions, which in oxides usually puts it 0.2 to 0.7 eV under the highest, and with nitrogen can put it further. Its conduction edge passes over up to as many empty levels that are spread over fewer than ten atoms.", "run_times": ["r²SCAN and HSE06 on the channel in our DFT code, 2 runs (3 to 12 atoms): 22 to 28 s each on 16 vCPUs (AMD EPYC, Intel Xeon).", "melt, quench and vibrations of the glass with PET-MAD, 6 runs (107 atoms): 2,195 to 3,935 s each on 4 vCPUs (AMD EPYC).", "r²SCAN relaxation of the glass in our DFT code, 6 runs (107 atoms): 68 to 383 s each on 16 vCPUs (AMD EPYC).", "levels of the glass in our DFT code, once with HSE06 and twice with dielectric-dependent PBE0, 6 runs (107 atoms): 268 to 546 s each on 16 vCPUs (AMD EPYC, Intel Xeon).", "melt and quench of the film with PET-MAD, 16 runs (132 atoms): 838 to 2,862 s each on 4 vCPUs (AMD EPYC, Intel Xeon).", "relaxation of the sheet on the film with PET-MAD and D3, 16 runs (168 atoms): 431 to 943 s each on 4 vCPUs (AMD EPYC).", "r²SCAN+rVV10 relaxation of the stack in our DFT code, 16 runs (168 atoms): 78 to 245 s each on 16 vCPUs (AMD EPYC, Intel Xeon)."]}